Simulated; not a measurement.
{"formula": "RhPt3In2", "space_group": "Pmc2_1", "property": "plasma frequency and Fermi velocity", "method": {"name": "r²SCAN", "program": "The DFT code and BoltzTraP2 26.3.1", "known_error": "In our tests on 28 metals, its plasma frequencies missed the measured ones by 13% in the median and were mostly too high, most of all in the magnets Fe and FeSn, at 1.7 and 2.6 times the measured."}, "notes": ["BoltzTraP2 interpolated the bands from 192 irreducible k-points. The sums over the Fermi surface are at 300 K, without spin–orbit coupling. The plasma frequency is Drude's, unscreened. All electrons are taken to have one mean free path λ, which isn't calculated. Correlations that make electrons heavier are left out."], "values": {"plasma_frequency_eV": 3.08, "rms_fermi_velocity_1e5_m_per_s": 3.17, "resistivity_times_mean_free_path_1e-16_ohm_m2": 19.8, "lowest_plasma_frequency_eV": 2.46, "highest_plasma_frequency_eV": 3.89, "resistivity_times_mean_free_path_along_best_axis_1e-16_ohm_m2": 14.4, "resistivity_times_mean_free_path_along_worst_axis_1e-16_ohm_m2": 24.7}, "structure": {"cell": {"a": 4.091, "b": 8.392, "c": 5.747}, "sites": [["Rh", "2a", 0, 0.0163, 0], ["Pt", "2a", 0, 0.3256, 0.452], ["Pt", "2b", 0.5, 0.1704, 0.7253], ["Pt", "2b", 0.5, 0.488, 0.1838], ["In", "2a", 0, 0.3426, 0.9346], ["In", "2b", 0.5, 0.1507, 0.247]], "relaxed_in": "r²SCAN", "starting_structure": "a calculated one from the Alexandria database"}, "ground_state": {"method": "r²SCAN", "program": "dft", "energy_above_hull_meV_per_atom": 66, "magnetic_order": "none"}, "notes_on_the_results": {"notes": ["The plasma frequency is 3.89 eV along b, 2.69 along a and 2.46 along c, with a root mean square of 3.08. On their own k-mesh, these sums have 0.59 states per eV and atom at the Fermi level.", "The resistivity times λ is 14.4 × 10⁻¹⁶ Ω m² along b, 23.9 along a and 24.7 along c, with a harmonic mean of 19.8."]}, "run_times": {"this_property": ["r²SCAN single point with band energies, 3 runs (12 atoms, 210 k-points): from 16 s (bands at 84 k-points) to 41 s (bands at 320 k-points) on 16 vCPUs (Intel Xeon), summing to 86 s.", "BoltzTraP2, band interpolation and Boltzmann transport, 2 runs (12 atoms, 6 bands): 3 s (84 irreducible k-points) and 3 s (192 irreducible k-points) on 4 vCPUs (AMD EPYC).", "Together these used 23 vCPU-minutes."]}}